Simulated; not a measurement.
{"formula": "CaRhF6", "space_group": "P312", "property": "band gap and magnetic moments under pressure", "method": {"name": "r²SCAN, from cells of slightly less and more volume with the shape and atoms relaxed, at 0 K", "program": "dft", "known_error": "In our tests of r²SCAN on nine mostly stiff crystals without moments, the gap's dE/d ln V was on average 1.0 eV from the measured one and its dE/dP 7 meV per GPa, though a soft crystal's error per GPa can be many times that, and those tests say nothing of a magnet's slopes."}, "notes": ["The remaining notes are on the crystal's structure and ground state.", "r²SCAN can choose the wrong magnetic order, or give one to a crystal that really has none."], "caution": "Some of these results are doubtful; see the notes after them.", "structure": {"cell": {"a": 5.153, "c": 4.983}, "sites": [["Ca", "1a", 0, 0, 0], ["Rh", "1d", "1/3", "2/3", 0.5], ["F", "6l", 0.0335, 0.3677, 0.2725]], "relaxed_in": "r²SCAN", "starting_structure": "a calculated one from the Alexandria database"}, "values": {"gap_slope_with_pressure_meV_per_GPa": -4.8, "gap_slope_with_log_volume_eV": 0.21, "least_direct_gap_slope_with_log_volume_eV": 0.23, "log_moment_slope_with_log_volume": 0.04, "hydrostatic_bulk_modulus_GPa": 44.6}, "ground_state": {"method": "r²SCAN", "program": "dft", "energy_above_hull_meV_per_atom": 0, "band_gap_eV": 0.45, "magnetic_order": "antiferromagnetic"}, "notes_on_the_results": {"notes": ["With 2% less and more volume (steps of 0.02 in ln V), and the shape and atoms relaxed, in the same magnetic order, the pressure changes by +0.93 and −0.86 GPa, which is a bulk modulus of 44.6 GPa. Each 1% of volume changes a by 0.49% and c by 0.03%.", "The r²SCAN gap changes by −5 meV when squeezed and by +4 meV when stretched, so dE/d ln V is 0.21 eV and dE/dP is −4.8 meV per GPa.", "The least direct gap changes by −5 meV when squeezed and by +4 meV when stretched, so its dE/d ln V is 0.23 eV and its dE/dP is −5.2 meV per GPa.", "The integral of the spin density's size, which is 0.13 μB per atom, changes by −0.08% when squeezed and by +0.08% when stretched, so d ln m/d ln V is 0.04.", "A slope of under 1 eV in the volume is within the method's error, so even its sign is unsure.", "The remaining notes are on the crystal's structure and ground state.", "Without a U, the gap in r²SCAN of a compound with moments on an open d shell can be several times too narrow.", "The ground state leaves out spin–orbit coupling, which is strong on Rh, and can change or remove the moments, and with them the order and any gap."]}, "run_times": {"this_property": ["r²SCAN relaxation in a fixed cell, 7 runs (16 atoms, 196 k-points, spin-polarised): from 13 s to 18 s (both of those: 3 steps) on 16 vCPUs (AMD EPYC), summing to 1.8 min.", "r²SCAN single point with band energies, 3 runs (16 atoms, 196 k-points, bands at 29 k-points, spin-polarised): 14 to 16 s each on 16 vCPUs (AMD EPYC), summing to 45 s.", "Together these used 41 vCPU-minutes."]}}